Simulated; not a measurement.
{"formula": "Sc4Ge2N", "space_group": "I4/mmm", "property": "magnetic ground state among collinear orders", "method": {"name": "r²SCAN", "program": "dft", "known_error": "On metals with no moment on V to Ni or in an f shell in our tests, it told rightly whether a magnet has a net moment or is an antiferromagnet in 4 of 7, gave moments to 7 of 18 that have no magnetic order, and made weak magnets' moments several times too large. Its competing phases and elements may have used one too. Put on one zero, their energies agreed within 0.13 meV per atom in nine of ten, but about one magnetic run in fifty ended in another state."}, "notes": ["The moments are spins alone, and a site's is that within a sphere whose radius is about 0.4 of its atom's shortest bond.", "A label such as Sc1 counts that element's sites, in the structure's order.", "The polarisation is averaged over about 0.1 eV."], "caution": "Some of these results are doubtful; see the notes after them.", "structure": {"cell": {"a": 4.236, "c": 14.256}, "sites": [["Sc", "4c", 0, 0.5, 0], ["Sc", "4e", 0, 0, 0.1645], ["Ge", "4e", 0, 0, 0.3595], ["N", "2a", 0, 0, 0]], "relaxed_in": "r²SCAN", "starting_structure": "a calculated one from the Alexandria database"}, "values": {"magnetic_order": "ferromagnetic", "kind_of_order_is_decided_in_this_method": false, "net_moment_μB_per_formula_unit": 0.69, "magnetisation_T": 0.063, "site_moments_μB": {"Sc1": 0.06, "Sc2": 0.13}, "spin_polarisation_at_fermi_level_percent": 53, "list_of_orders": [{"order": "parallel spins", "energy_meV_per_magnetic_atom": -5.6}, {"order": "no moments", "energy_meV_per_magnetic_atom": 0}]}, "ground_state": {"method": "r²SCAN", "program": "dft", "energy_above_hull_meV_per_atom": 61}, "notes_on_the_results": {"notes": ["By their coarse meshes of k-points, the list's energies can be several meV off.", "The magnetic order is undecided, since the lowest states are too close to rank with confidence. One of them has no moments, and the values are for another. The pairs that N bridges at over 140° are Sc–N–Sc at 4.69 Å (180°). DFT often gives a metal weak moments that the real one lacks, so this one's may not be real.", "This is the lowest state found from eight collinear starts. The list's distances and energies, per magnetic atom, are from rougher runs with fewer k-points, on the structure relaxed from parallel spins. With the two compared states relaxed and with the full k-points, the best other state lies 3.1 meV per magnetic atom higher. The atoms that count as magnetic here are half of the Sc."]}}